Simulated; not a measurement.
{"formula": "LiCl", "space_group": "Fm-3m", "property": "the elastic constants, and the bulk, shear and Young's moduli", "method": {"name": "small strains, starting from the crystal as relaxed in AM05", "program": "VASP 6.6.1", "run_in": "AM05", "as_run": ["VASP strained the relaxed crystal, in AM05."], "in_general": "The cell is strained slightly along each independent direction, its atoms are relaxed, and the elastic constants are read from the stresses, in the ground state's own method and magnetic order. The moduli are Hill's means for a dense polycrystal at 0 K. They say how a perfect crystal gives at first, and nothing of when it yields or breaks. Our DFT code, VASP or ABINIT gives the forces and stresses, and our own scripts fit the constants to them. Outside our DFT code they also relax the atoms, and they correct VASP's stress for its cutoff."}, "notes": ["VASP strained the relaxed crystal, in AM05."], "values": {"bulk_modulus_in_GPa": 31, "shear_modulus_in_GPa": 21, "Young's_modulus_in_GPa": 52}, "structure": {"cell": {"a": 5.121}, "sites": [["Li", "4a", 0, 0, 0], ["Cl", "4b", 0.5, 0.5, 0.5]], "relaxed_in": "AM05", "starting_structure": "a measured one from the Crystallography Open Database"}, "notes_on_the_results": {"notes": ["Elastic constants in GPa (atoms relaxed under strains of about 1%): C₁₁ = 53.3, C₁₂ = 19.4, C₄₄ = 24.4.", "A polycrystal, by Hill's mean: bulk modulus 30.7 GPa, shear modulus 21.1 GPa, Young's modulus 51.5 GPa, Poisson's ratio 0.22."]}, "run_times": {"this_calculation": ["The learned potential PET-OMat, finite-difference Hessian to precondition DFT's relaxation, 2 runs (2 atoms): 1 s each on 4 vCPUs (AMD EPYC).", "VASP, AM05 relaxation in a fixed cell for the elastic constants, 2 runs (2 atoms, 8×8×8 k-mesh, 1 step): 8 to 9 s each on 16 vCPUs (AMD EPYC).", "Together these used 4.7 vCPU-minutes."]}}